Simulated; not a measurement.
{"formula": "AlTaO4", "space_group": "I4_1md", "property": "point defect", "of": {"defect": "W on Ta's site"}, "method": {"name": "DD-RSH-CAM supercell at one k-point, with the atoms held where r²SCAN left them after a search in PBEsol, and corrected for its size, with a higher spin's energy counted from its closed shell's by a second code", "program": "VASP 6.6.1, with our DFT code for the band gap and the permittivities, our DFT code for the energy of a higher spin against its closed shell, and pydefect 0.10.1 for the correction", "known_error": "Seventeen donors' levels were 0.19 eV from measured ones on average, but the six deeper than 0.1 eV were 0.4 off and the worst 1.7. None of those checks against measurement had a state whose energy was counted from its closed shell's by a second code, as one is here."}, "notes": ["Charges from +1 to −1 were calculated, in a supercell of 96 atoms whose images lie 10.9 Å apart. There, at one mean-value k-point, away from Γ, VASP relaxed ten defect structures with PBEsol, and then, with r²SCAN, the best at each charge that the defect held. A relaxation stops, often at its first step in the second functional, once it is predicted to gain under 4 meV more in the first or 8 meV in the second, and that gain is counted. One that runs out of steps may have up to 50 meV left. The size correction (after Kumagai and Oba) uses a static permittivity of 18 to 35 by axis.", "Where W has a partly filled d or f shell, its levels are less sure, since its structures and spins come from semilocal functionals, and a hybrid too can misplace such a shell.", "Spin–orbit coupling is left out, though it is strong in the 5d shell of W, so any level or spin that involves that shell is less sure.", "The remaining notes are on the crystal's structure and ground state.", "In a wide-gap oxide of Ti, V, Nb, Ta, Mo or W, the gap in r²SCAN is typically 0 to 15% below the measured edge of absorption, by our tests."], "caution": "Some of these results are doubtful; see the notes after them.", "values": {"host_band_gap_eV": 5.56, "stable_charges": [1, 0, -1], "transition_levels": [{"charges": "+1/0", "above_valence_band_eV": 3.09, "below_conduction_band_eV": 2.46}, {"charges": "0/-1", "above_valence_band_eV": 4.25, "below_conduction_band_eV": 1.3}]}, "structure": {"cell": {"a": 6.468, "c": 5.914}, "sites": [["Al", "4a", 0, 0, 0], ["Ta", "4a", 0, 0, 0.4895], ["O", "8b", 0, 0.1941, 0.7623], ["O", "8b", 0, 0.1997, 0.2486]], "relaxed_in": "r²SCAN", "starting_structure": "a calculated one from the Alexandria database"}, "ground_state": {"method": "r²SCAN", "program": "our DFT code", "energy_above_hull_meV_per_atom": 42, "magnetic_order": "none"}, "notes_on_the_results": {"notes": ["VASP then ran DD-RSH-CAM on three of the defect's structures and on the perfect cell, with the atoms held. Those are the states that were stable in r²SCAN or might become so, with any other spin that lay lowest in PBEsol but that neither of the two could hold, and the hybrid hasn't tested any other charge. The valence-band top is the perfect cell's highest level, moved by r²SCAN's step from its k-point to the true top, and the gap of 5.6 eV is DD-RSH-CAM's by our DFT code. These values leave out spin–orbit coupling, which narrows the ground state's gap by 0.03 eV. DD-RSH-CAM's share of exact exchange falls from 100% at short range to 23% at long range, which is the inverse of the crystal's electronic permittivity, and is half way between at 0.3 Å. Where a band edge is made of d levels whose shell isn't full, DD-RSH-CAM's gap can be far too wide: by 1 to 3 eV in the monoxides from MnO to NiO (Liu et al., 2020, J. Phys.: Condens. Matter 32, 015502). In our tests it is 0.7 eV too wide in TiO₂, whose shell is empty, and in LiCoO₂, whose cobalt has no moment, it is 6.5 eV where HSE06 gives 4.2.", "As the Fermi level rises through the gap, the defect's charge goes from +1 to 0, then −1. (+1/0) lies 3.09 eV above the valence-band top and 2.46 eV below the conduction-band bottom. (0/−1) lies 4.25 eV above the valence-band top and 1.30 eV below the conduction-band bottom.", "At a charge of +1, it has 6 O at 1.86 to 1.98 Å, where Ta had 6 O at 1.92 to 2.04 Å. At a charge of 0, with one unpaired electron and 90% of the atoms' spin on one W, it has 6 O at 1.93 to 2.05 Å, where Ta had 6 O at 1.92 to 2.04 Å. At a charge of −1, with two unpaired electrons and 77% of the atoms' spin on one W, it has 6 O at 1.95 to 2.09 Å, where Ta had 6 O at 1.92 to 2.04 Å.", "Where a closed shell's last filled and first empty orbitals lay close in energy and were at least partly localised, our DFT code relaxed it in r²SCAN both without spin and as a triplet. For the charge of −1, where they lay 0.42 eV apart, the triplet was then relaxed in VASP too, and there it lies 0.42 eV lower than the closed shell, and so takes its place. Our DFT code then ran DD-RSH-CAM on both spins, each held at its own structure in r²SCAN. The higher spin's energy is VASP's for the closed shell plus our DFT code's difference, and its atoms' spins are our DFT code's, by Hirshfeld's partition. In DD-RSH-CAM the triplet at −1 is 0.69 eV lower than the closed shell, and takes its place. No state with opposed spins and no net moment was sought.", "At a charge of −1, DD-RSH-CAM leaves a force of 0.7 eV/Å, net of any in the perfect cell, on an atom, so that state might gain up to some tenths of an eV by relaxing.", "Each charge's spin was chosen at a k-point that splits degenerate levels, and in PBEsol unless another came close there or a triplet was run as above, so a higher one may be the true one. Only the nearest neighbours are listed, so longer bonds may be left out.", "The remaining notes are on the crystal's structure and ground state.", "The crystal lies 42 meV per atom above another structure of this formula, a measured one (COD 9004254) in space group Pbcn."]}, "run_times": {"this_property": ["Our DFT code, r²SCAN DFPT permittivity and Born charges with their ground state (12 atoms, 72 k-points, further k-points of its own for the field's response): 44 s on 4 vCPUs (Intel Xeon).", "Our DFT code, RPA@r²SCAN dielectric matrix at one q-point with its ground state (12 atoms, 4 k-points, 1,110 empty bands, 150 eV screening cutoff): 38 s on 16 vCPUs (Intel Xeon).", "Our DFT code, DD-RSH-CAM single point (12 atoms, 45 k-points): 11 s on 16 vCPUs (Intel Xeon).", "Our DFT code, r²SCAN single point (12 atoms, 72 k-points): 15 s on 4 vCPUs (Intel Xeon).", "Our DFT code, HSE06 single point (12 atoms, 45 k-points): 11 s on 16 vCPUs (AMD EPYC).", "Our DFT code, r²SCAN single point with band energies (12 atoms, 192 k-points, bands at 4 k-points): 7 s on 4 vCPUs (Intel Xeon).", "Our DFT code, r²SCAN DFPT Γ-point phonons, permittivity and Born charges with their ground state (12 atoms, 72 k-points, further k-points of its own for the field's response): 22 s on 16 vCPUs (AMD EPYC).", "pydefect, finite-size charge corrections, 15 runs: 2 to 3 s each on 4 vCPUs, summing to 35 s.", "Our DFT code, r²SCAN relaxation of a supercell's atoms, to compare its spins, 2 runs (96 atoms, 1 k-point): 67 s (3 steps) and 5.7 min (spin-polarised, 5 steps) on 4 vCPUs (Intel Xeon).", "Our DFT code, DD-RSH-CAM single point of a supercell, to compare its spins, 2 runs (96 atoms, 1 k-point): 7.5 min and 41 min (spin-polarised) on 4 vCPUs (Intel Xeon).", "Its runs, timed or not, include those on the perfect crystal, and the semilocal search for the defect's structures."]}}